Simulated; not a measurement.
{"formula": "AgZn2InS4", "space_group": "I-42m", "property": "point defect", "of": {"defect": "Tm on Ag's site"}, "method": {"name": "r²SCAN supercell at one k-point, searched from several starting structures in PBEsol, corrected for its size, and set against HSE06's band edges, with the 4f electrons of Tm held in the core, as many as Tm³⁺ has", "program": "VASP 6.6.1, with our DFT code for the band edges and the permittivity, and pydefect 0.10.1 for the correction", "known_error": "This sort of defect wasn't checked systematically, but donors' levels deeper than 0.1 eV were 0.4 eV from measured ones on average, and anion vacancies' 0.6 eV; any level at which the 4f shell of Tm gains or loses an electron is missing, and so is any charge that needs one; formation energies were 0.5 eV off for Schottky and Frenkel pairs, nearly all in halides, and a like calculation of neutral oxygen vacancies was 0.8 eV off."}, "notes": ["Charges from +2 to 0 were calculated, in a supercell of 48 atoms whose images lie 10.5 Å apart. There, at one mean-value k-point, away from Γ, VASP relaxed nine defect structures with PBEsol, and then, with r²SCAN, the best at each charge that the defect held. A relaxation stops, often at its first step in the second functional, once it is predicted to gain under 4 meV more in the first or 8 meV in the second, and that gain is counted. One that runs out of steps may have up to 50 meV left. The size correction (after Kumagai and Oba) uses a static permittivity of 9.1 to 9.3 by axis.", "Only the nearest neighbours are listed, so longer bonds may be left out.", "The remaining notes are on the crystal's structure and ground state.", "r²SCAN puts Cu's and Ag's filled d levels too high, so such a compound's gap is typically 0.6 to 1.1 eV too narrow, and can close."], "caution": "Some of these results are doubtful; see the notes after them.", "values": {"host_band_gap_eV": 2.18, "stable_charges": [2, 0], "further_charges_may_be_stable": true, "transition_levels": [{"charges": "+2/0", "above_valence_band_eV": 1.94, "below_conduction_band_eV": 0.24}], "formation_energy_with_fermi_level_at_valence_band_top_eV": {"+2": -0.39, "0": 3.5}, "formation_energy_with_fermi_level_in_mid_gap_eV": 1.79, "growth_for_these_energies": {"favours_the_defect": "most", "chemical_potentials_from_elements_at_0_K_eV": {"Tm": -4.99, "Ag": 0.0}, "in_equilibrium_with": ["the phases into which the crystal would decompose, in its place", "elemental Ag", "solid AgInS₂ from the Materials Project", "solid Tm₂S₃ from the Materials Project", "solid AgIn₅S₈ from the Materials Project"]}}, "structure": {"cell": {"a": 5.588, "c": 11.236}, "sites": [["Ag", "2a", 0, 0, 0], ["Zn", "4d", 0, 0.5, 0.25], ["In", "2b", 0, 0, 0.5], ["S", "8i", 0.2455, 0.2455, 0.3637]], "relaxed_in": "r²SCAN", "starting_structure": "a calculated one, made by putting other elements into a structure from the Materials Project or the Crystallography Open Database and relaxing it with the learned potential PET-OMat"}, "ground_state": {"method": "r²SCAN", "program": "our DFT code", "energy_above_hull_meV_per_atom": 18, "magnetic_order": "none"}, "notes_on_the_results": {"notes": ["Aligned by the mean electrostatic potential, HSE06's valence-band top lies 0.46 eV below r²SCAN's, and its conduction-band bottom 0.20 eV above r²SCAN's, whose gap is 1.52 eV with the supercell's settings. Unless it is said below, a deep level stays put while those edges move, so its depth changes by that edge's shift.", "The level (+2/0) takes more than one electron at once (negative U), and there the charge +1 lies 0.12 eV higher by a hydrogen-like estimate.", "At a charge of +2, it has 4 S at 2.57 Å, where Ag had 4 S at 2.53 Å. At a charge of 0, it has 4 S at 2.50 to 2.70 Å and 1 In at 2.99 Å, where Ag had 4 S at 2.53 Å, and lies 0.5 Å off the site, and one S atom has moved 0.7 Å off its site.", "These energies put the crystal 18 meV per atom above its competing phases of other formulas, which is within the functional's error, so it is taken as level with them, which narrows the chemical potentials' range or fixes them.", "The 4f electrons of Tm are held in the core, so any band edge, level or trapping that they would bring is left out. No run was made at a negative charge, since the search stops where PBEsol shows no level of the defect's own for more electrons, so such a state isn't ruled out.", "With the Fermi level less than 0.19 eV above the valence-band top its energy is below zero, so it would form until it had pushed the Fermi level back."]}, "run_times": {"this_property": ["Our DFT code, r²SCAN single point (8 atoms, 75 k-points): 9 s on 4 vCPUs (AMD EPYC).", "Our DFT code, HSE06 single point (8 atoms, 75 k-points): 25 s on 16 vCPUs (AMD EPYC).", "Our DFT code, r²SCAN single point with band energies (8 atoms, 147 k-points, bands at 4 k-points): 10 s on 4 vCPUs (AMD EPYC).", "Our DFT code, r²SCAN DFPT Γ-point phonons, permittivity and Born charges with their ground state (8 atoms, 5×5×5 k-mesh, 7×7×7 k-mesh for the density and further k-points of its own for the field's response): 28 s on 16 vCPUs (AMD EPYC).", "pydefect, finite-size charge corrections, 11 runs: 2 to 3 s each on 4 vCPUs, summing to 30 s.", "Its runs, timed or not, include those on the perfect crystal, and any on an element, but not those behind its hull of competing phases."]}}